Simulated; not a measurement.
{"formula": "MgZrNiPt", "space_group": "F-43m", "property": "magnetic moments under pressure", "method": {"name": "r²SCAN, from cells of slightly less and more volume with the shape and atoms relaxed, at 0 K", "program": "dft", "known_error": "In our tests of r²SCAN on three strongly magnetic metals, the net moment's fall with pressure was within 12% of the measured one in two of them, but three times too small in YFe₂, and in 29 crystals whose d ln m/d ln V was 1 or more, another meta-GGA found no magnetic order in half, and typically differed by a factor of two in the rest."}, "notes": ["The values leave out spin–orbit coupling."], "caution": "The crystal's structure or ground state is in some doubt; see the notes after the results.", "structure": {"cell": {"a": 6.38}, "sites": [["Mg", "4a", 0, 0, 0], ["Zr", "4b", 0.5, 0.5, 0.5], ["Ni", "4c", 0.25, 0.25, 0.25], ["Pt", "4d", 0.75, 0.75, 0.75]], "relaxed_in": "r²SCAN", "starting_structure": "a calculated one from the Alexandria database"}, "values": {"log_moment_slope_with_log_volume": 2.25, "hydrostatic_bulk_modulus_GPa": 145}, "ground_state": {"method": "r²SCAN", "program": "dft", "energy_above_hull_meV_per_atom": 62, "magnetic_order": "antiferromagnetic"}, "notes_on_the_results": {"notes": ["With 2% less and more volume (steps of 0.02 in ln V), and the shape and atoms relaxed, in the same magnetic order, the pressure changes by +3.03 and −2.78 GPa, which is a bulk modulus of 145 GPa.", "The integral of the spin density's size, which is 0.22 μB per atom, changes by −4.67% when squeezed and by +4.33% when stretched, so d ln m/d ln V is 2.25.", "The remaining notes are on the crystal's structure and ground state.", "Only some starts reach its moments, and DFT often gives such a metal moments that the real one lacks, so this one's may not be real."]}, "run_times": {"this_property": ["r²SCAN relaxation in a fixed cell, 5 runs (8 atoms, 864 k-points, spin-polarised): from 17 s (1 step) to 41 s (3 steps) on 16 vCPUs (Intel Xeon), summing to 2.7 min."]}}